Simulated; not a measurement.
{"formula": "SrYIrO6", "space_group": "P-31c", "property": "Mössbauer parameters", "of": {"nucleus": "193Ir"}, "method": {"name": "r²SCAN", "program": "dft", "known_error": "These runs use the DFT code's usual PAW data, as the ground state did."}, "notes": ["The hyperfine field rests on the calculated magnetic order, leaves out its orbital and dipolar parts, which can be as large, and isn't given as a value. It has hardly been tested at this nucleus, and may be several times off.", "Spin–orbit coupling is left out, which can move the gradients at and beside Ir. In our tests it moved some heavy elements' by next to nothing, and Bi's in Bi₂Se₃ by over half.", "The gradients are those of the magnetic state, whose order, uneven filling of the orbitals or slight distortion can give a site a gradient or an asymmetry that the structure's symmetry forbids.", "The gradient at Ir depends on how its open d shell is filled, which spin–orbit coupling, left out here, can change. In our tests on four salts of Fe with nearly degenerate d orbitals, the splittings were mostly 1.6 to 3 times too large.", "The remaining notes are on the crystal's structure and ground state.", "Without a U, r²SCAN can turn an insulating oxide or halide with moments into a metal.", "The magnetic orders were compared without spin–orbit coupling, which is strong on Ir, and can change which is lowest.", "r²SCAN can give a metal moments that are too large, or that the real one lacks, and can choose the wrong order."], "caution": "The crystal's structure or ground state is in some doubt; see the notes after the results.", "values": {"sites": {"Ir": {"isomer_shift_mm_per_s": 1.59, "quadrupole_splitting_mm_per_s": 1.57, "Vzz_1e21_V_per_m2": 10.2, "asymmetry": 0, "Vzz_axis": "along c", "contact_hyperfine_field_T": null}}}, "structure": {"cell": {"a": 5.551, "c": 10.167}, "sites": [["Sr", "2b", 0, 0, 0], ["Y", "2c", "1/3", "2/3", 0.25], ["Ir", "2d", "2/3", "1/3", 0.25], ["O", "12i", 0.0463, 0.3907, 0.644]], "relaxed_in": "r²SCAN", "starting_structure": "a calculated one from the Alexandria database"}, "ground_state": {"method": "r²SCAN", "program": "dft", "energy_above_hull_meV_per_atom": 116, "magnetic_order": "ferromagnetic"}, "notes_on_the_results": {"notes": ["The parameters are for atoms at rest. Velocities are for the γ ray of 73 keV. The splitting has the sign of eQVzz, for the ground level's tabulated quadrupole moment Q of +751 mb (Stone, IAEA, INDC(NDS)-0833, 2021).", "At Ir the calculation gives a contact hyperfine field of −66.2 T, counted as positive along the crystal's net spin moment.", "By Löwdin's projections in the DFT code, Ir's d orbitals hold 6.43 electrons, and dxy + dx²−y² − (dxz + dyz)/2 − dz² is +0.07, with z along the axis of Vzz. These counts move charge from anions to cations, so they compare only between sites with like neighbours, and to about 0.03 electron. A positive imbalance makes Vzz more positive, but uneven p orbitals, which aren't counted, often outweigh it.", "The isomer shift is against Ir metal, from the density at the nucleus by a straight line that is fitted to the measured shifts of 7 sites. So few sites make the known error itself unsure, and five of them are complex ions, which we calculated in salts of our own choice.", "The remaining notes are on the crystal's structure and ground state.", "The Ir ions lie on a symmetry axis and, by a rough count from the net moment, may have their d level partly filled. Uniform strains that split it led to no clearly lower state, but no run started from a Jahn–Teller distortion that alternates from ion to ion. So r²SCAN could have missed a gap that needs such a distortion, or an order of the orbitals or charges."]}, "run_times": {"this_property": ["r²SCAN single point with electric field gradients (18 atoms, 1,008 k-points, spin-polarised): 54 s on 16 vCPUs (Intel Xeon).", "r²SCAN single point with electric field gradients on a coarser k-mesh as a check (18 atoms, 405 k-points, spin-polarised): 3.0 min on 4 vCPUs (Intel Xeon).", "r²SCAN single point (18 atoms, 384 k-points, spin-polarised): 39 s on 16 vCPUs (AMD EPYC).", "Together these used 37 vCPU-minutes."]}}